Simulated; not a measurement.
{"formula": "SnIrO4", "space_group": "Cmmm", "property": "magnetic ground state among collinear orders", "method": {"name": "r²SCAN", "program": "The DFT code, and the DFT code for spin–orbit coupling, in r²SCAN's locally collinear form", "known_error": "On oxides and halides that come out as metals without a U in our tests, it told rightly whether a magnet has a net moment or is an antiferromagnet in 25 of 44, and gave moments to 32 of 38 that have no magnetic order. Its competing phases and elements may have used any of our builds. Put on one zero, their energies agreed within 0.13 meV per atom in nine of ten, but about one magnetic run in fifty ended in another state."}, "notes": ["The moments are spins alone, and a site's is that within a sphere whose radius is about 0.4 of its atom's shortest bond. That holds only a third to three quarters of a 4d or 5d ion's spin.", "A label such as O2 counts that element's sites, in the structure's order.", "The values with spin–orbit coupling rest on a further run, with no atom moved and the spins started along c. All the others leave it out.", "Without a U, r²SCAN can turn an insulating oxide or halide with moments into a metal.", "The magnetic orders were compared without spin–orbit coupling, which is strong on Ir, and can change which is lowest.", "r²SCAN can give a metal moments that are too large, or that the real one lacks, and can choose the wrong order."], "caution": "Some of these results are doubtful; see the notes after them.", "values": {"magnetic_order": "antiferromagnetic", "kind_of_order_is_decided_in_this_method": true, "net_moment_μB_per_formula_unit": 0.0, "site_moments_μB": {"Ir": [0.42, -0.42], "O2": [0.12, -0.12], "O1": [0.03, -0.03]}, "with_spin_orbit": {"sizes_of_spin_moments_μB": {"Ir": 0.31}}, "without_it_on_the_same_k_points": {"sizes_of_spin_moments_μB": {"Ir": 0.43}}, "list_of_orders": [{"order": "the ground state's order (spins opposed in none of the Ir–Ir pairs at 3.20 Å, half at 4.64 Å and all at 6.56 Å)", "energy_meV_per_magnetic_atom": -6.8}, {"order": "spins opposed in none of the Ir–Ir pairs at 3.20 Å, half at 4.64 Å and half at 6.56 Å", "energy_meV_per_magnetic_atom": -5.4}, {"order": "parallel spins", "energy_meV_per_magnetic_atom": 0}, {"order": "spins opposed in none of the Ir–Ir pairs at 3.20 Å, all at 4.64 Å and none at 6.56 Å", "energy_meV_per_magnetic_atom": 0.3}, {"order": "spins opposed in all of the Ir–Ir pairs at 3.20 Å, all at 4.64 Å and none at 6.56 Å (0.3 μB on Ir)", "energy_meV_per_magnetic_atom": 43}]}, "structure": {"cell": {"a": 6.562, "b": 6.565, "c": 3.196}, "sites": [["Sn", "2a", 0, 0, 0], ["Ir", "2c", 0.5, 0, 0.5], ["O", "4h", 0.1966, 0, 0.5], ["O", "4i", 0, 0.3161, 0]], "relaxed_in": "r²SCAN", "starting_structure": "a calculated one from the Open Quantum Materials Database"}, "ground_state": {"method": "r²SCAN", "program": "The DFT code, and the DFT code for spin–orbit coupling, in r²SCAN's locally collinear form", "energy_above_hull_meV_per_atom": 94}, "notes_on_the_results": {"notes": ["By their coarse meshes of k-points, the list's energies can be several meV off.", "The crystal's relaxation began in space group P2/m with 6 atoms in the primitive cell, and ended within 0.03 Å of the higher symmetry of space group Cmmm.", "Spins are parallel out to 3.20 Å, and opposed in half of the Ir–Ir pairs at 4.64 Å and in half at 5.64 Å. The spins form alternating (1 −1 0) layers, 4.6 Å apart.", "This is the lowest state found from 12 collinear starts. The list's distances and energies, per Ir, are from rougher runs with fewer k-points, on the structure relaxed from parallel spins. With the two compared states relaxed and with the full k-points, this state lies 6.2 meV per Ir below parallel spins. The list leaves out further states, from +19.8 up.", "Spin–orbit coupling takes the ground state's density of states at the Fermi level from 0.14 to 0.29 per eV per atom.", "The run with the coupling was started afresh, and also from larger moments. The starts ended within 0.1 meV per atom of each other, and the first is given.", "With spin–orbit coupling, Ir's spin density can point many ways within each atom, and r²SCAN has no unique form for that. The run with it takes the locally collinear form, which follows the spin's direction at each point. The gap and Ir's spin can depend strongly on that choice, and on the code. The projected form, which is the DFT code's default and takes only the spin along one axis, tends to give narrower gaps, and the multicollinear form wider ones. None is known to be the most accurate.", "The integral of the spin density's size, whatever its direction, is 0.75 μB per formula unit with the coupling and 0.96 without it."]}}